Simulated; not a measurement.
{"formula": "Sr2ErMoO6", "space_group": "P2_1/c", "property": "effective masses", "method": {"name": "r²SCAN+U without spin–orbit coupling or phonons, as the bare bands' conductivity masses, averaged over each edge's carriers at 300 K", "program": "Our DFT code and BoltzTraP2 26.3.1"}, "notes": ["A carrier's mass is the harmonic mean over directions.", "The distance to the next band is the least at one k-point, among the states within 0.1 eV of the edge.", "A density-of-states mass is that of one band with both spins which would hold as many carriers.", "Real 4f levels, which are left out, can lie within the gap, and then take the place of a band edge.", "The moments are held in their order, which a real crystal may have lost at 300 K. Another order, even of nearly the same energy, can halve or double a heavy mass.", "These masses can depend strongly on the U, and with the same U two codes differed by a quarter in one of our tests. Real carriers in such a crystal may hop as small polarons, which are left out.", "Coordinates of k are in the reciprocal axes of the conventional cell.", "The remaining notes are on the crystal's structure and ground state.", "Er is calculated as trivalent, with its 4f electrons held in the core, so their moment and levels are left out. Its PAW file is pslibrary's, regenerated with an added f projector that was set by agreement with VASP.", "The gap in r²SCAN+U may be too narrow, but a U on Mo or W can also open a gap in a crystal that is really a metal.", "r²SCAN+U can choose the wrong magnetic order, or give one to a crystal that really has none.", "A U can give moments to a compound with one d electron that really has none, as it does the metal SrVO₃, and VO₂, whose ions really pair."], "caution": "Some of these results are doubtful; see the notes after them.", "structure": {"cell": {"a": 5.75, "b": 5.797, "c": 10.004, "beta": 124.53}, "sites": [["Sr", "4e", 0.2561, 0.0351, 0.7522], ["Er", "2a", 0, 0, 0], ["Mo", "2d", 0.5, 0, 0.5], ["O", "4e", 0.1916, 0.018, 0.2622], ["O", "4e", 0.2623, 0.6907, 0.0329], ["O", "4e", 0.3426, 0.2191, 0.0389]], "relaxed_in": "r²SCAN+U (U = 2.7 eV on Mo)", "starting_structure": "a calculated one from the Materials Project"}, "values": {"electron_mass_mₑ": 1.0, "electron_masses_by_direction_mₑ": {"along b": 0.68, "along a": 0.75, "normal to the ab plane": 12}, "electron_density_of_states_mass_mₑ": 1.0, "effective_density_of_conduction_states_at_300_K_per_cm3": 2.6e+19, "conduction_bottom_at": "Γ", "distance_to_the_next_conduction_band_of_its_spin_eV": 0.0, "distance_to_the_conduction_bottom_of_the_other_spin_eV": 0.54, "hole_mass_mₑ": 3.9, "hole_masses_by_direction_mₑ": {"at 7° from the normal to the ab plane": 2.3, "along b": 3.9, "at 7° from a": 13}, "hole_density_of_states_mass_mₑ": 3.3, "effective_density_of_valence_states_at_300_K_per_cm3": 1.5e+20, "valence_top_at": "zone-boundary point k = (0.5, 0, 0)", "distance_to_the_next_valence_band_of_its_spin_eV": 0.0, "distance_to_the_valence_top_of_the_other_spin_eV": 1.85}, "ground_state": {"method": "r²SCAN+U", "program": "our DFT code", "energy_above_hull_meV_per_atom": 0, "magnetic_order_without_4f_moments": "ferromagnetic"}, "notes_on_the_results": {"on_the_method": {"known_error": "We have no test on magnets or on bands as narrow as its holes', whose masses depend strongly on the functional and the U, and whose real carriers often hop as small polarons."}}, "run_times": {"this_property": ["Our DFT code, r²SCAN+U single point with band energies, 6 runs (20 atoms, 192 k-points, spin-polarised): from 26 s (bands at 26 k-points) to 89 s (bands at 294 k-points) on 16 vCPUs (AMD EPYC), summing to 6.3 min.", "BoltzTraP2, band interpolation and Boltzmann transport (20 atoms, 4 bands, 599 irreducible k-points): 23 s on 4 vCPUs (AMD EPYC).", "Together these used 1.7 vCPU-hours."]}}